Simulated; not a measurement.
{"formula": "Mg2Sn", "space_group": "Fm-3m", "property": "relaxed structure and ground state", "method": {"name": "PBE0", "program": "dft", "in_general": "The crystal is relaxed with density functional theory in a plane-wave PAW code, using PBE0, a hybrid functional with a quarter of exact exchange, with spin. DFT starts from a learned potential's guess (PET-MAD or PET-OMat) where that lies near the starting structure, and from the starting structure too where the guess goes far. A few collinear magnetic orders are tried wherever a moment survives, and the relaxation keeps the starting symmetry unless such an order lowers it. All this is at 0 K, for perfectly ordered crystals, without zero-point energy, spin–orbit coupling, a Hubbard U or long-range dispersion forces. Here r²SCAN relaxes each crystal first and searches its magnetic orders. PBE0 then relaxes it again on a coarser k-mesh, and its energy is corrected to the usual mesh by the change that r²SCAN shows between the two. In HSE06, where we tested it, that leaves an error of about 2 meV per atom in an insulator, and up to 20 in a metal. Where both functionals give a crystal no moments and a gap of over 0.15 eV, and r²SCAN shows that the coarser mesh displaces its structure, that is corrected in the same way.", "caveats": ["PBE0 is meant for wide gaps. In our tests, those that it put under 5 eV were 0.5 eV too wide on average, though ZnO's and AgCl's were a little too narrow."]}, "structure": {"cell": {"a": 6.761}, "sites": [["Mg", "8c", 0.25, 0.25, 0.25], ["Sn", "4a", 0, 0, 0]], "relaxed_in": "PBE0", "starting_structure": "a measured one from the Crystallography Open Database", "before_relaxation": {"space_group": "Fm-3m", "cell": {"a": 6.759}, "sites": [["Mg", "8c", 0.25, 0.25, 0.25], ["Sn", "4a", 0, 0, 0]]}}, "values": {"volume_Å3_per_atom": 25.75, "density_g_per_cm3": 3.6, "formation_energy_eV_per_atom": -0.253, "band_gap_eV": 0.77, "least_direct_gap_eV": 2.62, "magnetic_order": "none"}, "measured": ["Measured at an unlisted temperature: a = 6.759 Å (Brauer and Tiesler, Zeitschrift für anorganische und allgemeine Chemie 262, 319, 1950; COD 1537878). The relaxed volume is 0.1% larger."], "notes_on_the_results": {"notes": ["Relaxed Mg₂Sn: space group Fm-3m, 3 atoms in the primitive cell, 25.75 Å³ per atom, 3.60 g/cm³", "Neighbours: Mg has 4 Sn at 2.93 Å and 6 Mg at 3.38 Å. Sn has 8 Mg at 2.93 Å [cube].", "Formation energy: −0.253 eV per atom, from hcp Mg (space group P6_3/mmc) and grey Sn (space group Fd-3m).", "Magnetism: no moments.", "r²SCAN had relaxed the crystal to 25.75 Å³ per atom.", "Band gap (PBE0): 0.77 eV, indirect, from Γ to X. The least direct gap is 2.62 eV, at Γ. On this structure r²SCAN's gap is 0.20 eV, and its least direct gap is 2.01 eV. PBE0 is meant for wide gaps. In our tests, those that it put under 5 eV were 0.5 eV too wide on average, though ZnO's and AgCl's were a little too narrow."]}, "run_times": {"this_calculation": ["r²SCAN single point, 5 runs (3 atoms): from 1 s (6×6×6 k-mesh, light settings) to 2 s (6×6×6 k-mesh, spin-polarised, light settings) on 4 vCPUs, summing to 8 s.", "r²SCAN relaxation (3 atoms, 6×6×6 k-mesh, 3 steps): 3 s on 4 vCPUs (Intel Xeon).", "PBE0 relaxation (3 atoms, 5×5×5 k-mesh, 2 steps): 7 s on 16 vCPUs (AMD EPYC).", "r²SCAN single point with band energies, 4 runs (3 atoms, 7×7×7 k-mesh): from 2 s (bands at 68 k-points) to 3 s (bands at 4 k-points) on 4 vCPUs (Intel Xeon), summing to 9 s.", "PBE0 single point (3 atoms, 6×6×6 k-mesh): 9 s on 16 vCPUs (AMD EPYC).", "PBE0 single point with band energies (3 atoms, 6×6×6 k-mesh, bands at 2 k-points): 28 s on 16 vCPUs (AMD EPYC).", "Together these used 13 vCPU-minutes."]}}